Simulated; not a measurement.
{"formula": "Zr4BTe4", "space_group": "C2/m", "property": "relaxed structure and formation energy", "method": {"name": "r²SCAN", "program": "dft", "known_error": "On compounds other than oxides and halides in our tests, it missed measured formation enthalpies by 0.06 eV per atom and volumes by 1.6% on average. Its competing phases and elements may have used any of our builds. Put on one zero, their energies agreed within 0.13 meV per atom in nine of ten, but about one magnetic run in fifty ended in another state."}, "notes": ["A learned potential took the relaxation's first steps, and DFT finished it. No distortion of lower symmetry was looked for, except any that an order of spins or orbitals brings, so the crystal may be unstable against one.", "The values with spin–orbit coupling rest on a further run, with no atom moved. All the others leave it out.", "The hull is built from a list of measured and predicted phases of these elements, in the same method. Most of those were relaxed by a learned potential and then loosely by DFT, which in a few left the potential's cell as it was.", "In our tests the cohesive energies of 22 transition metals missed by 0.4 eV per atom on average, and a compound carries its elements' errors in proportion.", "The states at the Fermi level are averaged over about 0.1 eV.", "A label such as Zr1 counts that element's sites, in the structure's order.", "Our list of phases has no other structure of this formula, so none was compared."], "values": {"formation_energy_eV_per_atom": -1.051, "energy_above_hull_meV_per_atom": 9, "cohesive_energy_eV_per_atom": 5.28, "band_gap_eV": 0.0, "states_at_fermi_level_per_eV_per_atom": 0.28, "unenhanced_sommerfeld_coefficient_mJ_per_K2_per_mol_of_atoms": 0.67, "density_g_per_cm3": 6.62, "volume_Å3_per_atom": 24.71, "magnetic_order": "none", "formation_energy_with_spin_orbit_eV_per_atom": -1.045, "band_gap_with_spin_orbit_eV": 0.0, "states_at_fermi_level_with_spin_orbit_per_eV_per_atom": 0.28, "dimensions_of_bonding": 3, "is_polar": false, "nearest_neighbours_Å": {"Zr–B": 2.37, "Zr–Te": 2.89}, "neighbours": {"Zr1": "1 B at 2.37 Å, 5 Te (2 at 2.89, 2 at 2.92 and 1 at 3.21 Å) and 4 Zr (2 at 3.42 and 2 at 3.43 Å) [ZrBTe₅ octahedron, uneven bonds, angles 79 to 101°]", "Zr2": "2 B at 2.48 Å (101° apart), 4 Te (1 at 2.90, 1 at 2.96 and 2 at 3.09 Å) and 5 Zr (1 at 3.15, 2 at 3.42 and 2 at 3.43 Å) [ZrB₂Te₄ octahedron, angles 77 to 101°]", "B": "6 Zr (2 at 2.37 and 4 at 2.48 Å)", "Te1": "5 Zr (2 at 2.92, 1 at 2.96 and 2 at 3.09 Å)", "Te2": "4 Zr (2 at 2.89, 1 at 2.90 and 1 at 3.21 Å)"}, "lowest_mixture_of_other_formulas": [{"formula": "ZrTe", "space_group": "P-6m2", "share_of_atoms": 0.444, "formation_energy_eV_per_atom": -1.039, "structure_is_from": "the Materials Project"}, {"formula": "Zr3Te4", "space_group": "P6_3/m", "share_of_atoms": 0.389, "formation_energy_eV_per_atom": -1.082, "structure_is_by_analogy": true}, {"formula": "ZrB2", "space_group": "P6/mmm", "share_of_atoms": 0.167, "formation_energy_eV_per_atom": -1.063, "structure_is_from": "the Materials Project"}], "energy_above_that_mixture_meV_per_atom": 9}, "structure": {"cell": {"a": 13.587, "b": 3.824, "c": 10.005, "beta": 121.17}, "sites": [["Zr", "4i", 0.1699, 0, 0.2501], ["Zr", "4i", 0.4256, 0, 0.0792], ["B", "2a", 0, 0, 0], ["Te", "4i", 0.1901, 0, 0.8006], ["Te", "4i", 0.3955, 0, 0.5933]], "relaxed_in": "r²SCAN", "before_relaxation": {"source": "a guess, made by putting other elements into another crystal's structure, and relaxing or resizing it with learned potentials", "space_group": "C2/m", "cell": {"a": 13.494, "b": 3.81, "c": 10.004, "beta": 121.29}, "sites": [["Zr", "4i", 0.1722, 0, 0.252], ["Zr", "4i", 0.4244, 0, 0.0789], ["B", "2a", 0, 0, 0], ["Te", "4i", 0.1884, 0, 0.7984], ["Te", "4i", 0.3955, 0, 0.5925]]}}, "notes_on_the_results": {"notes": ["Through its 5 Te, Zr1 shares edges with 5 Zr, and corners with 7 Zr (Zr–Te–Zr 71 to 171°). Through its 4 Te, Zr2 shares edges with 3 Zr, and corners with 9 Zr (Zr–Te–Zr 71 to 171°). That count leaves out B.", "The formation energy is relative to ω-Zr (lower in r²SCAN than its usual form), α-rhombohedral B and trigonal Te.", "The relaxed crystal is itself among the listed phases, one built by analogy with a form of Zr₄GeTe₄.", "No lower state came from starting with parallel spins."]}, "run_times": {"relaxation_and_ground_state": ["The learned potential PET-MAD, first guess at the structure, which DFT may not use (9 atoms): 12 s on 4 vCPUs (Intel Xeon).", "r²SCAN single point, 2 runs (9 atoms): 12 s (144 k-points, light settings) and 17 s (48 k-points, spin-polarised) on 4 vCPUs (AMD EPYC).", "r²SCAN single point, 3 runs (9 atoms): from 8 s (144 k-points, spin-polarised, light settings) to 9 s (432 k-points) on 16 vCPUs (AMD EPYC), summing to 25 s.", "r²SCAN relaxation (9 atoms, 200 k-points, 6 steps): 14 s on 16 vCPUs (AMD EPYC).", "r²SCAN single point with band energies (9 atoms, 200 k-points, bands at 283 k-points): 12 s on 16 vCPUs (AMD EPYC).", "r²SCAN single point with density of states (9 atoms, 108 k-points, 864-point k-mesh for the density of states): 10 s on 16 vCPUs (AMD EPYC).", "r²SCAN+SOC single point with density of states (9 atoms, 108 k-points, 864-point k-mesh for the density of states): 39 s on 16 vCPUs (AMD EPYC).", "Together these used 29 vCPU-minutes."]}}